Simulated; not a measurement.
{"formula": "La2I5Cl", "space_group": "Pm", "property": "electric field gradients and quadrupole couplings", "method": {"name": "r²SCAN+rVV10", "program": "dft", "known_error": "In our tests on 74 crystals, 83 quadrupole couplings of various elements lay typically 10% from the measured ones, and within 25% four times in five, though small ones can be far off."}, "notes": ["The gradients are for atoms at rest. Vzz is the tensor's principal value of largest size. A coupling is the size of eQVzz/h, for the isotope's tabulated quadrupole moment Q (Stone, IAEA, INDC(NDS)-0833, 2021). A site's number counts its element's sites in the structure's order.", "Spin–orbit coupling is left out, which can move the gradients at and beside I. In our tests it moved some heavy elements' by next to nothing, and Bi's in Bi₂Se₃ by over half.", "The remaining notes are on the crystal's structure and ground state.", "The gap of a halide in r²SCAN+rVV10 is typically 25 to 35% too narrow, by our tests.", "With spin–orbit coupling a gap in r²SCAN+rVV10 is usually too narrow, so it needn't be nearer the real one than the gap without."], "caution": "Some of these results are doubtful; see the notes after them.", "values": {"sites": {"La1": {"Vzz_1e21_V_per_m2": -7.76, "asymmetry": 0.69, "isotope": "139La", "quadrupole_coupling_size_MHz": 38.6, "highest_NQR_line_MHz": 7.86}, "La2": {"Vzz_1e21_V_per_m2": -4.66, "asymmetry": 0.92, "isotope": "139La", "quadrupole_coupling_size_MHz": 23.2, "highest_NQR_line_MHz": 4.52}, "I1": {"Vzz_1e21_V_per_m2": -13.3, "asymmetry": 0.83, "isotope": "127I", "quadrupole_coupling_size_MHz": 221, "highest_NQR_line_MHz": 60.1}, "I2": {"Vzz_1e21_V_per_m2": -13.4, "asymmetry": 0.27, "isotope": "127I", "quadrupole_coupling_size_MHz": 222, "highest_NQR_line_MHz": 65.7}, "I3": {"Vzz_1e21_V_per_m2": -13.5, "asymmetry": 0.78, "isotope": "127I", "quadrupole_coupling_size_MHz": 224, "highest_NQR_line_MHz": 61.4}, "I4": {"Vzz_1e21_V_per_m2": -11.1, "asymmetry": 0.38, "isotope": "127I", "quadrupole_coupling_size_MHz": 185, "highest_NQR_line_MHz": 54.1}, "I5": {"Vzz_1e21_V_per_m2": -16.4, "asymmetry": 0.64, "isotope": "127I", "quadrupole_coupling_size_MHz": 273, "highest_NQR_line_MHz": 76.6}, "Cl": {"Vzz_1e21_V_per_m2": -5.2, "asymmetry": 0.15, "Vzz_axis": "at 79° to its shortest bond (to La)", "isotope": "35Cl", "quadrupole_coupling_size_MHz": 10.3, "highest_NQR_line_MHz": 5.15}}}, "structure": {"cell": {"a": 8.584, "b": 4.521, "c": 8.978, "beta": 120.13}, "sites": [["La", "1a", 0, 0, 0], ["La", "1b", 0.3476, 0.5, 0.6819], ["I", "1a", 0.0449, 0, 0.6402], ["I", "1a", 0.4236, 0, 0.4653], ["I", "1a", 0.5937, 0, 0.9667], ["I", "1b", 0.3003, 0.5, 0.0555], ["I", "1b", 0.9902, 0.5, 0.2676], ["Cl", "1b", 0.7948, 0.5, 0.79]], "relaxed_in": "r²SCAN+rVV10", "starting_structure": "a calculated one from the Open Quantum Materials Database"}, "ground_state": {"method": "r²SCAN+rVV10", "program": "dft", "energy_above_hull_meV_per_atom": 33, "magnetic_order": "none"}, "notes_on_the_results": {"notes": ["By Löwdin's projections, Cl's p orbital along the axis of Vzz holds 1.88 electrons, and the two across it 1.79 each on average. These counts move charge from anions to cations, so they compare only between sites with like neighbours, and to about 0.03 electron. In our tests an imbalance of under 0.2 electron followed the gradient poorly.", "Where the asymmetry is near 1, Vzz's sign and axis say little."]}, "run_times": {"this_property": ["r²SCAN+rVV10 single point with electric field gradients (8 atoms, 120 k-points): 75 s on 4 vCPUs (Intel Xeon).", "r²SCAN+rVV10 single point (8 atoms, 120 k-points): 55 s on 4 vCPUs (Intel Xeon).", "Together these used 8.7 vCPU-minutes."]}}